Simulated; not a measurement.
{"formula": "MgGaAlO4", "space_group": "P4_122", "property": "relaxed structure and formation energy", "method": {"name": "r²SCAN", "program": "dft", "known_error": "On oxides and halides in our tests, it missed measured formation enthalpies by 0.07 eV per atom and volumes by 1% on average. Its competing phases and elements may have used any of our builds. Put on one zero, their energies agreed within 0.13 meV per atom in nine of ten, but about one magnetic run in fifty ended in another state."}, "notes": ["A learned potential took the relaxation's first steps, and DFT finished it. No distortion of lower symmetry was looked for, except any that an order of spins or orbitals brings, so the crystal may be unstable against one.", "The hull is built from a list of measured and predicted phases of these elements, in the same method. Most of those were relaxed by a learned potential and then loosely by DFT, which in a few left the potential's cell as it was.", "A label such as O1 counts that element's sites, in the structure's order.", "Our list of phases has no other structure of this formula, so none was compared.", "The gap in r²SCAN is typically 20 to 30% too narrow, by our tests."], "values": {"formation_energy_eV_per_atom": -2.84, "energy_above_hull_meV_per_atom": 0, "cohesive_energy_eV_per_atom": 5.63, "band_gap_eV": 4.5, "gap_is_direct": true, "least_direct_gap_eV": 4.5, "density_g_per_cm3": 4.55, "volume_Å3_per_atom": 9.64, "magnetic_order": "none", "dimensions_of_bonding": 3, "is_polar": false, "nearest_neighbours_Å": {"Ga–O": 1.86, "Al–O": 1.89, "Mg–O": 2.03}, "neighbours": {"Mg": "6 O (2 at 2.03 and 4 at 2.05 Å) [MgO₆ octahedron, angles 83 to 98°]", "Ga": "4 O (2 at 1.86 and 2 at 1.88 Å) [GaO₄ tetrahedron]", "Al": "6 O (2 at 1.89, 2 at 1.91 and 2 at 1.93 Å) [AlO₆ octahedron, angles 83 to 93°]", "O1": "1 Ga at 1.86 Å, 1 Al at 1.89 Å and 2 Mg at 2.03 and 2.05 Å", "O2": "1 Ga at 1.88 Å, 2 Al at 1.91 and 1.93 Å and 1 Mg at 2.05 Å"}, "shortest_distances_of_other_pairs_Å": {"Mg–Mg": 2.87, "Mg–Al": 2.87, "Al–Al": 2.89, "Ga–Al": 3.36, "Mg–Ga": 3.38, "Ga–Ga": 3.49}, "lowest_mixture_of_other_formulas": [{"formula": "MgAl2O4", "space_group": "Fd-3m", "share_of_atoms": 0.5, "formation_energy_eV_per_atom": -3.254, "structure_is_from": "the Materials Project"}, {"formula": "MgGa2O4", "space_group": "P4_122", "share_of_atoms": 0.5, "formation_energy_eV_per_atom": -2.393, "structure_is_from": "OQMD"}], "energy_above_that_mixture_meV_per_atom": -16}, "structure": {"cell": {"a": 5.769, "c": 8.107}, "sites": [["Mg", "4a", 0, 0.2483, 0], ["Ga", "4c", 0.254, 0.254, 0.375], ["Al", "4b", 0.5, 0.2478, 0], ["O", "8d", 0.0183, 0.2653, 0.7474], ["O", "8d", 0.2648, 0.4854, 0.985]], "relaxed_in": "r²SCAN", "before_relaxation": {"source": "a calculated one from the Open Quantum Materials Database", "space_group": "P4_122", "cell": {"a": 5.783, "c": 8.125}, "sites": [["Mg", "4a", 0, 0.2482, 0], ["Ga", "4c", 0.2537, 0.2537, 0.375], ["Al", "4b", 0.5, 0.2477, 0], ["O", "8d", 0.0188, 0.2644, 0.748], ["O", "8d", 0.2642, 0.4847, 0.9851]]}}, "notes_on_the_results": {"notes": ["Through its 6 O, Mg shares edges with 2 Mg and 4 Al, and corners with 6 Ga. Through its 4 O, Ga shares corners with 6 Mg and 6 Al. Through its 6 O, Al shares edges with 4 Mg and 2 Al, and corners with 6 Ga.", "The formation energy is relative to hcp Mg, α-Ga, fcc Al and O₂ molecules.", "The relaxed crystal is itself among the listed phases, one from OQMD.", "No moments survive from a start with parallel spins.", "The band gap is direct, at Γ."]}, "run_times": {"relaxation_and_ground_state": ["The learned potential PET-MAD, first guess at the structure, which DFT may not use (28 atoms): 16 s on 4 vCPUs (Intel Xeon).", "r²SCAN single point, 2 runs (28 atoms): 14 s (36 k-points, spin-polarised) and 43 s (150 k-points) on 4 vCPUs.", "r²SCAN relaxation (28 atoms, 36 k-points, 5 steps): 22 s on 4 vCPUs (Intel Xeon 6975P-C).", "r²SCAN single point with band energies (28 atoms, 36 k-points, bands at 64 k-points): 16 s on 16 vCPUs (AMD EPYC).", "r²SCAN single point with band energies (28 atoms, 36 k-points, bands at 6 k-points): 17 s on 4 vCPUs (AMD EPYC).", "Together these used 12 vCPU-minutes."]}}